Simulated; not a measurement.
{"formula": "Nb3SiTe6", "space_group": "Pnma", "property": "relaxed structure and formation energy", "method": {"name": "r²SCAN+rVV10", "program": "dft", "known_error": "On layered crystals in our tests, it missed measured formation enthalpies by 0.08 eV per atom and volumes by 1.9% on average. Its competing phases and elements may have used any of our builds. Put on one zero, their energies agreed within 0.13 meV per atom in nine of ten, but about one magnetic run in fifty ended in another state."}, "notes": ["A learned potential took the relaxation's first steps, and DFT finished it. No distortion of lower symmetry was looked for, except any that an order of spins or orbitals brings, so the crystal may be unstable against one.", "The values with spin–orbit coupling rest on a further run, with no atom moved and the spins started along c. All the others leave it out.", "The hull is built from a list of measured and predicted phases of these elements, in the same method. Most of those were relaxed by a learned potential and then loosely by DFT, which in a few left the potential's cell as it was.", "In our tests the cohesive energies of 22 transition metals missed by 0.4 eV per atom on average, and a compound carries its elements' errors in proportion.", "The states at the Fermi level are averaged over about 0.1 eV.", "A label such as Nb1 counts that element's sites, in the structure's order.", "The formation energy is relative to bcc Nb, diamond Si and trigonal Te.", "Our list of phases has no other structure of this formula, so none was compared."], "caution": "Some of these results are doubtful; see the notes after them.", "structure": {"cell": {"a": 6.382, "b": 14.154, "c": 11.582}, "sites": [["Nb", "4c", 0.0294, 0.25, 0.1883], ["Nb", "4c", 0.3047, 0.25, 0.5319], ["Nb", "4c", 0.333, 0.25, 0.8361], ["Si", "4c", 0.4244, 0.25, 0.0748], ["Te", "8d", 0.1462, 0.1219, 0.9989], ["Te", "8d", 0.1529, 0.1165, 0.6824], ["Te", "8d", 0.201, 0.1184, 0.3449]], "relaxed_in": "r²SCAN+rVV10", "before_relaxation": {"source": "a measured one from the Crystallography Open Database", "space_group": "Pnma", "cell": {"a": 6.353, "b": 13.938, "c": 11.507}, "sites": [["Nb", "4c", 0.0302, 0.25, 0.1883], ["Nb", "4c", 0.305, 0.25, 0.5334], ["Nb", "4c", 0.3309, 0.25, 0.835], ["Si", "4c", 0.4251, 0.25, 0.0746], ["Te", "8d", 0.1465, 0.1198, 0.9983], ["Te", "8d", 0.1514, 0.1134, 0.682], ["Te", "8d", 0.2017, 0.1161, 0.345]]}}, "values": {"formation_energy_eV_per_atom": -0.563, "energy_above_hull_meV_per_atom": 0, "cohesive_energy_eV_per_atom": 4.58, "band_gap_eV": 0.0, "states_at_fermi_level_per_eV_per_atom": 0.35, "unenhanced_sommerfeld_coefficient_mJ_per_K2_per_mol_of_atoms": 0.83, "density_g_per_cm3": 6.81, "volume_Å3_per_atom": 26.15, "magnetic_order": "ferromagnetic", "kind_of_order_is_decided_in_this_method": false, "net_moment_μB_per_formula_unit": 0.39, "formation_energy_with_spin_orbit_eV_per_atom": -0.557, "band_gap_with_spin_orbit_eV": 0.0, "dimensions_of_bonding": 2, "is_polar": false, "nearest_neighbours_Å": {"Si–Te": 2.69, "Nb–Si": 2.72, "Nb–Te": 2.75}, "neighbours": {"Nb1": "6 Te (2 at 2.82, 2 at 2.83 and 2 at 2.94 Å), 2 Si at 2.82 and 2.84 Å and 3 Nb (1 at 2.93 and 2 at 3.50 Å) [NbTe₆ trigonal prism]", "Nb2": "1 Si at 2.72 Å, 6 Te (2 at 2.75, 2 at 2.86 and 2 at 2.93 Å) and 3 Nb (1 at 2.93, 1 at 3.38 and 1 at 3.53 Å) [NbTe₆ trigonal prism]", "Nb3": "6 Te (2 at 2.79, 2 at 2.84 and 2 at 2.87 Å), 1 Si at 2.83 Å and 2 Nb at 3.38 and 3.53 Å [NbTe₆ trigonal prism]", "Si": "4 Te (2 at 2.69 and 2 at 2.73 Å) and 4 Nb at 2.72 to 2.84 Å", "Te1 and Te3": "1 Si at 2.69 to 2.73 Å and 3 Nb at 2.82 to 2.94 Å", "Te2": "3 Nb (1 at 2.75, 1 at 2.79 and 1 at 2.84 Å)"}, "lowest_mixture_of_other_formulas": [{"formula": "Nb2SiTe4", "space_group": "P2_1/c", "share_of_atoms": 0.7, "formation_energy_eV_per_atom": -0.568, "structure_is_from": "the Materials Project"}, {"formula": "NbTe2", "space_group": "C2/m", "share_of_atoms": 0.3, "formation_energy_eV_per_atom": -0.547, "structure_is_from": "the Materials Project"}], "energy_above_that_mixture_meV_per_atom": -2}, "measured": ["Measured at an unlisted temperature: a = 6.353 Å, b = 13.938 Å and c = 11.507 Å (Li et al., Journal of Alloys and Compounds, 1992; COD 1005010). The relaxed volume is 2.7% larger. In the measured cell, the relaxed fractional coordinates put every atom within 0.05 Å of its measured place.", "The measured plasma energy is 1.18 eV, along a, at 300 K, by infrared spectroscopy, on a single crystal (Ebad-Allah et al., arXiv:2302.07554, 2023). In this crystal's measurements the axes have been renamed where needed, so that they should be the calculated cell's. The papers may name them otherwise.", "Measured: density 6.991 g/cm³ (orthorhombic, single crystal, calculated from X-ray cell).", "Measured: volume 25.47 Å³/atom (diffraction)."], "notes_on_the_results": {"notes": ["Another state ties with parallel spins, which are shown by convention.", "Through its 6 Te, Nb1 shares a face with 1 Nb, and edges with 4 Nb and 3 Si. Through its 6 Te, Nb2 shares a face with 1 Nb, and edges with 4 Nb and 2 Si. Through its 6 Te, Nb3 shares edges with 6 Nb and 1 Si. Through its 4 Te, Si shares edges with 6 Nb.", "The strongest bonds, judged by their lengths, form layers, and the shortest contact between those is Te–Te at 3.92 Å.", "The relaxed crystal is itself among the listed phases, one from the Materials Project, and the Materials Project or the COD lists a sample in its space group.", "The magnetic order is undecided, since the lowest states are too close to rank with confidence. DFT often gives a metal weak moments that the real one lacks, so this one's may not be real.", "Its states at the Fermi level have no value with spin–orbit coupling, since the ground state and the further runs with it and without it don't all have the same net moment, which may or may not be the coupling's doing."]}, "run_times": {"relaxation_and_ground_state": ["The learned potential PET-MAD, first guess at the structure, which DFT may not use (40 atoms): 16 s on 4 vCPUs (AMD EPYC).", "r²SCAN+rVV10 single point, 9 runs: from 12 s (40 atoms, 32 k-points, light settings) to 2.1 min (80 atoms, 16 k-points, spin-polarised, light settings) on 16 vCPUs, summing to 11 min.", "r²SCAN+rVV10 single point, 3 runs (40 atoms, 36 k-points, spin-polarised, light settings): 57 s to 3.1 min each on 4 vCPUs, summing to 6.4 min.", "r²SCAN+rVV10 single point, 3 runs (spin-polarised, light settings): from 10 s (40 atoms, 36 k-points) to 11 s (80 atoms, 16 k-points) on one H100 GPU, summing to 32 s.", "r²SCAN+rVV10 relaxation, 2 runs (40 atoms): 5 s (96 k-points, 2 steps) and 13 s (40 k-points, spin-polarised, 10 steps) on one H100 GPU.", "r²SCAN+rVV10 relaxation, 5 runs (spin-polarised): from 41 s (40 atoms, 40 k-points, 2 steps) to 12 min (80 atoms, 48 k-points, 5 steps) on 16 vCPUs, summing to 21 min.", "r²SCAN+rVV10 single point with band energies (40 atoms, 96 k-points, bands at 74 k-points, spin-polarised): 2.7 min on 16 vCPUs (AMD EPYC).", "r²SCAN+rVV10 single point with density of states (40 atoms, 30 k-points, 240-point k-mesh for the density of states, spin-polarised): 2.3 min on 16 vCPUs (AMD EPYC).", "r²SCAN+rVV10+SOC single point with density of states (40 atoms, 30 k-points, 240-point k-mesh for the density of states): 8.2 min on 16 vCPUs (AMD EPYC).", "Together these used 12 vCPU-hours and 49 s of an H100."]}}